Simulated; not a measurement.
{"formula": "Mg2MnMoO6", "space_group": "P1", "property": "refractive index and optical absorption", "method": {"name": "r²SCAN+U by independent particles, moved to HSE06's gap, without excitons, local fields, phonons or spin–orbit coupling", "program": "dft", "known_error": "We have no test on magnets, and in our tests on 54 other crystals with direct gaps over 1.2 eV, it missed the refractive index measured below the gap by 3% on average."}, "notes": ["In a magnet one shift for all transitions is crude, and those within an ion's own shell, which colour many such crystals, are missing.", "The onsets share the error of HSE06's gap. In our tests on 44 magnetic insulators of 3d metals, HSE06 missed the measured gap, mostly an edge of absorption, by 0.7 eV on average, and was usually too wide.", "Coordinates of k are in the reciprocal axes of the conventional cell.", "The remaining notes are on the crystal's structure and ground state.", "The gap in r²SCAN+U may be too narrow, but a U on Mo or W can also open a gap in a crystal that is really a metal.", "r²SCAN+U can choose the wrong magnetic order, or give one to a crystal that really has none."], "caution": "Some of these results are doubtful; see the notes after them.", "structure": {"cell": {"a": 5.067, "b": 5.109, "c": 5.426, "alpha": 117.69, "beta": 90.26, "gamma": 118.12}, "sites": [["Mg", "1a", 0, 0, 0], ["Mg", "1a", 0.4868, 0.0056, 0.5094], ["Mn", "1a", 0.2034, 0.4277, 0.633], ["Mo", "1a", 0.6992, 0.4152, 0.1282], ["O", "1a", 0.0787, 0.5165, 0.3435], ["O", "1a", 0.3003, 0.237, 0.8261], ["O", "1a", 0.4054, 0.2361, 0.3294], ["O", "1a", 0.6033, 0.949, 0.8453], ["O", "1a", 0.7729, 0.8578, 0.2989], ["O", "1a", 0.915, 0.5133, 0.8272]], "relaxed_in": "r²SCAN+U (U = 1.7 eV on Mn and 2.7 eV on Mo)", "starting_structure": "a calculated one from the Alexandria database"}, "values": {"refractive_index_at_long_wavelengths": 2.52, "electronic_permittivity": 6.36, "refractive_index_at_589_nm": 2.5, "refractive_index_at_589_nm_by_polarisation": {"at 6° from c": 2.08, "nearly perpendicular to the bc plane": 2.53, "at 31° from b": 2.86}, "birefringence_at_long_wavelengths": 0.288, "birefringence_at_589_nm": 0.782, "abbe_number": null, "onset_of_direct_absorption_at_1_per_μm_eV": 1.31, "onset_above_band_gap_eV": 0.09, "onset_of_direct_absorption_at_10_per_μm_eV": 1.53, "direct_absorption_at_589_nm_per_μm": 7.5, "efficiency_of_an_ideal_solar_cell_0.5_μm_thick_by_direct_absorption_percent": 30.0}, "ground_state": {"method": "r²SCAN+U", "program": "dft", "energy_above_hull_meV_per_atom": 50, "magnetic_order": "ferromagnetic"}, "notes_on_the_results": {"notes": ["Every transition is moved up by 0.61 eV, which makes the least direct gap 1.31 eV, as in HSE06. The band gap in HSE06 is 1.21 eV, and without phonons nothing is absorbed between the two.", "The transition across r²SCAN+U's least direct gap, at a point near k = (−0.33, 0.06, 0.54), is weak: its Kane energy 2|p|²/m is 0.25 eV, as a mean over polarisations. No transition at that point up to 3.0 eV higher has a mean Kane energy of 1 eV.", "The polarisations' onsets lie close together: their spread, from where one reaches 1 per μm to where all do, is 0.01 eV.", "Up to 8 eV, the mean ε₂, smoothed by 0.1 eV, has 5 peaks, of which the lowest in energy and the most prominent are 4.1 at 1.6 eV, 4.5 at 2.5 eV, 2.9 at 3.5 eV and 5.0 at 5.3 eV.", "Light of 589 nm lies above the direct gap, so the index there is the real part of a complex one, which we haven't tested and which can change fast with the wavelength. The mean index doesn't rise from 656 nm to 486, where it is 2.30 and 2.26, so it has no Abbe number.", "Sunlight (AM1.5G) offers 39.3 mA/cm² above the band gap of 1.21 eV, of which a film 500 nm thick on a mirror, with no reflection at its front, absorbs 35.6 by direct transitions. With only the radiative loss of a perfect absorber with that gap, a film's efficiency would be 30.0%.", "HSE06 can hold up moments and open a false gap in a compound of a 4d or 5d metal that is really a metal, as many ruthenates and molybdates are."]}, "run_times": {"this_property": ["HSE06 single point with band energies (10 atoms, 4×4×4 k-mesh, bands at 5 k-points, spin-polarised): 25 s on 16 vCPUs (AMD EPYC).", "r²SCAN+U single point with independent-particle optics (10 atoms, 384 k-points, 192-point k-mesh for the optics, 81 bands, k·p interpolation between the k-points, spin-polarised): 61 s on 16 vCPUs (AMD EPYC).", "r²SCAN+U single point with independent-particle optics (10 atoms, 384 k-points, 1 k-point for the optics, 23 empty bands, spin-polarised): 62 s on 16 vCPUs (AMD EPYC).", "Together these used 39 vCPU-minutes."]}}